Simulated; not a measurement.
{"subject": "Diffusion of one Ru adatom on Co(0001) with W in a quarter of its top layer", "series": ["Adatoms on Co(0001) with W in a quarter of its top layer, in which the adatom changes", "Ru adatoms on Co(0001), with a solute in a quarter of its top layer, in which the solute changes"], "substrate": "The cell has Co₆₀W₄ and one adatom, in 10.06 × 10.06 Å at 60°, and is 22.0 Å high. It was cut from the hcp crystal (a = 2.516 Å in RPBE, and r²SCAN+rVV10's c/a of 1.626), with close-packed rows along x, and its lowest 32 atoms are held. The added element's arrangement is a chosen model, p(2×2), and wasn't compared with others, such as mixed, clustered or misfitted ones. In RPBE the slab's moments of over 0.3 μB are of both signs. The clean slab was relaxed in each semilocal method, also from one random shake, which found nothing lower by over 0.02 eV. No other reconstruction was tried, whatever the real face does.", "method": {"RPBE": "Plane-wave PAW in the DFT code, with a cutoff of 420 eV (the middle of a smooth one), 3 × 3 k-points centred on Γ, Gaussian smearing of 0.15 eV extrapolated to zero, and a dipole correction. Spin is collinear, with a free moment. Each site and saddle is converged to 0.03 eV/Å on DFT's own forces, and each saddle's DFT curvature along its path is negative or nearly zero, unless a doubt says otherwise. Forces had an SCF tolerance of 1e-6 eV an atom, which is looser than the default. Each energy had the default, and the program's search for lower electronic states. In a magnetic slab that search keeps the order of the slab's moments.", "r²SCAN+rVV10": "Converged in the same way at its own lattice constant (-2.1%), with a cutoff of 510 eV. RPBE's points didn't give its barriers, so it had a search of its own, from those paths.", "search": "The learned potential PET-OMat-S v1.0.0, corrected to this case's 17 RPBE points, proposed the structures. From 10 unlike places it found 4 sites and traced 6 paths between sites, and 6 exchanges with one surface atom, of which DFT followed the lowest if it came within about 0.6 eV of the hops. Every energy here is DFT's, but which sites a saddle joins, and the stability of each point in other directions, rest on that corrected potential. An exchange that DFT didn't follow can still end far below the adatom's lowest site.", "left_out": "The energies have no zero-point or thermal part, and no spin–orbit coupling. The cell is neutral, and the surface has no defects but those named."}, "known_errors": ["No measurement on a strained, capped, alloyed or partly covered metal was compared. Against 87 measured barriers on flat faces, mostly of metals, r²SCAN+rVV10's median error is 26% (0.08 eV), more often too high than too low, which misses our mark of 20%. Between cases that share an adatom or a substrate and differ by over 0.1 eV, it has the right order in 169 of 186 pairs, with a mean error of 47% of the mean difference. The measurements have errors too, and those of different laboratories sometimes differ severalfold. On the 67 that all three have, the median errors are 25% in r²SCAN+rVV10, 26% in PBEsol and 19% in RPBE.", "Against 26 measured adsorption energies of metal atoms, nearly all on metals, r²SCAN+rVV10's median error is 26% (0.53 eV; always guessing the measured median gives 15%), and it binds too strongly in 21. That misses our mark of 10%.", "A harder search from other starts, begun on another potential, was made for 24 random cases of this sort. It changed none of 31 barriers by over 0.03 eV, and 2 more had a value in only one of the searches. Rearranged structures are only met by chance, and it met one over 0.1 eV below the usual search's lowest in 1 of those cases. In one its lowest site was 1.6 eV (20%) higher.", "In 15 random cases on flat metals, two more layers with a finer k-mesh and more vacuum changed barriers by a mean of 0.01 eV (2% of their mean size) and at most 0.03 eV, and adsorption energies by a mean of 0.04 eV (1% or less of their mean size) and at most 0.14 eV. In 1 case the larger cell gave no barrier. In one more the two cells' lowest sites were unlike structures, 2.8 eV apart.", "In 11 random cases on flat metals, a wider cell changed barriers by a mean of 0.01 eV (3% of their mean size) and at most 0.07 eV, and adsorption energies by a mean of 0.04 eV (1% of their mean size) and at most 0.11 eV. In one more the two cells' lowest sites were unlike structures, 1.1 eV apart."], "meanings": "An adsorption energy is from the clean slab and the free atom, and is negative where the atom binds. A barrier for hopping is the highest saddle on the lowest route that was found from the adatom's lowest site to a copy of it, less that site's energy. A structure counts as rearranged, and not as a site, if an atom of the slab has left its place, or if the adatom lies over 2 Å below where it would touch the slab from above (by covalent radii).", "doubts": ["Some of these results are doubtful; see the notes after them."], "energies_eV": {"barrier for hopping, in the easiest direction": {"RPBE": 0.23, "r²SCAN+rVV10": 0.127}, "adsorption energy": {"RPBE": -4.726, "r²SCAN+rVV10": -5.219}}, "rates_per_second": {"about": "At 25, 100, 250 and 400 °C, for crossing one copy of that saddle from the site that its barrier counts from, by transition-state theory with no tunnelling or recrossing. Every method takes RPBE's prefactors, which treat the adatom alone, on a held slab, as a quantum harmonic oscillator. The prefactors haven't been checked against measurements, and an error of 0.1 eV in a barrier changes a rate 49-fold at 25 °C and 5.6-fold at 400 °C.", "hopping, in the easiest direction": {"prefactor": "2.7e12, 2.7e12, 2.7e12, 2.7e12 (from vibrations of 2.6, 3.1 and 6.4 THz at the site, and 3.4 and 5.7 THz across the saddle)", "note": "The barrier is under 3 kT from 250 °C in r²SCAN+rVV10. The motion is then no longer by separate hops, and the rate is only a scale.", "RPBE": "3.5e8, 2.1e9, 1.6e10, 5.1e10", "r²SCAN+rVV10": "1.9e10, 5.2e10, 1.6e11, 3.0e11"}}, "routes_in_RPBE": {"barrier for hopping, in the easiest direction": "Routes of this height span the whole plane. On the corrected potential one of them has 4 moves, of 1.5, 1.4, 1.4 and 1.6 Å, and advances by (-5.0, 0.0) Å."}, "sites_and_saddles_in_RPBE": {"lowest site": {"place": "an hcp hollow (above an atom of the second layer)", "nearest_neighbours_A": "1 W at 2.33, 2 Co at 2.37", "height_over_the_clean_slab's_outermost_atom_A": 1.84, "most_displaced_atom_of_the_slab": "W, by 0.16 Å", "adatom's_Bader_charge_e": -0.23, "adatom's_Hirshfeld_moment_muB_along_the_top_layer's": 0.83, "change_in_the_work_function_eV": -0.56, "atoms_around_the_adatom_A": "Ru 0.00 0.00 0.00; W -1.38 -0.79 -1.70; Co 1.27 -0.80 -1.83; Co -0.06 1.50 -1.83; Co 2.46 1.42 -1.81; Co -0.06 -2.94 -1.82; Co -2.57 1.42 -1.82; Co -0.06 -0.04 -3.85"}, "saddle of the hop": {"energy_over_the_lowest_site_eV": 0.23, "place": "0.2 Å from a bridge", "nearest_neighbours_A": "2 Co at 2.31, 1 Co at 2.57, 1 W at 2.92", "height_over_the_clean_slab's_outermost_atom_A": 1.81, "most_displaced_atom_of_the_slab": "Co, by 0.12 Å", "adatom's_Bader_charge_e": -0.13, "adatom's_Hirshfeld_moment_muB_along_the_top_layer's": 1.88, "change_in_the_work_function_eV": -0.56, "adatom's_rough_share_of_the_motion_along_the_path": 0.86, "atoms_around_the_adatom_A": "Ru 0.00 0.00 0.00; Co -1.37 -0.26 -1.85; Co 1.37 -0.26 -1.85; Co 0.00 1.92 -1.70; W 0.00 -2.37 -1.71; W -2.53 1.95 -1.81; W 2.53 1.95 -1.81; Co 0.00 0.49 -3.80; Co -2.52 -2.43 -1.82; Co 2.52 -2.43 -1.82"}, "other site 1": {"energy_over_the_lowest_site_eV": 0.191, "place": "an hcp hollow (above an atom of the second layer)", "nearest_neighbours_A": "3 Co at 2.36", "height_over_the_clean_slab's_outermost_atom_A": 1.83, "most_displaced_atom_of_the_slab": "Co, by 0.07 Å", "adatom's_Bader_charge_e": -0.08, "adatom's_Hirshfeld_moment_muB_along_the_top_layer's": 2.05, "change_in_the_work_function_eV": -0.57, "atoms_around_the_adatom_A": "Ru 0.00 0.00 0.00; Co 0.00 1.52 -1.81; Co 1.31 -0.76 -1.81; Co -1.31 -0.76 -1.81; W 2.51 1.45 -1.82; W 0.00 -2.90 -1.82; W -2.51 1.45 -1.82; Co 0.00 0.00 -3.82"}}, "in_the_other_searches": {"r²SCAN+rVV10": {"lowest site": {"place": "an hcp hollow (above an atom of the second layer)", "nearest_neighbours_A": "3 Co at 2.35", "size_of_the_adatom's_moment_muB": 2.38}, "saddle of the easiest hop": {"place": "0.2 Å from a bridge", "nearest_neighbours_A": "1 Co at 2.26, 1 W at 2.32", "size_of_the_adatom's_moment_muB": 1.41}}}, "clean_surface": {"work_function_eV": {"RPBE": 4.96, "r²SCAN+rVV10": 5.23}, "top_layer's_d_band_centre_from_the_Fermi_level_eV": {"RPBE": {"Co": -1.33, "W": -0.61}}, "largest_Hirshfeld_moment_of_an_atom_muB": {"RPBE": 1.8, "r²SCAN+rVV10": 1.89}}, "free_atom": {"moment_muB": {"RPBE": 4.0, "r²SCAN+rVV10": 4.0}}, "notes_on_the_results": {"doubts": ["The separate search in r²SCAN+rVV10 gave a lower barrier for hopping in the easiest direction. Its saddle isn't quite RPBE's, so the difference may be a missed path's, and not the functional's."]}, "run_times": ["r²SCAN+rVV10 relaxation of a bulk metal in the DFT code (2 atoms): 14 s on 8 vCPUs (AMD EPYC).", "r²SCAN+rVV10 relaxation of a clean slab (64 atoms): 375 s on 16 vCPUs (AMD EPYC).", "RPBE relaxation of a bulk metal in the DFT code (2 atoms): 13 s on 8 vCPUs (AMD EPYC).", "RPBE relaxation of a clean slab, 2 runs (64 atoms): 39 to 196 s each on 16 vCPUs (AMD EPYC).", "search for sites and paths on the learned potential PET-OMat-S v1.0.0 (65 atoms): 248 s on 8 vCPUs (AMD EPYC).", "RPBE single points that steer the search in the DFT code, 4 runs (65 atoms): 132 to 370 s each on 16 vCPUs (AMD EPYC, AMD EPYC 9755, Intel Xeon).", "search for sites and paths on the learned potential PET-OMat-S v1.0.0, corrected to the DFT points so far, 5 runs (65 atoms): 124 to 334 s each on 8 vCPUs (AMD EPYC).", "RPBE points that settle a minimum, and its search for lower states, in the DFT code, 2 runs (65 atoms): 180 to 185 s each on 16 vCPUs (AMD EPYC).", "RPBE points that settle a saddle, and its search for lower states, in the DFT code, 2 runs (65 atoms): 259 to 664 s each on 16 vCPUs (AMD EPYC, Intel Xeon).", "RPBE single point of a clean slab, with the search for lower states, in the DFT code (64 atoms): 306 s on 16 vCPUs (AMD EPYC).", "RPBE states of a free atom in the DFT code (1 atoms): 16 s on 8 vCPUs (AMD EPYC).", "RPBE single points for the adatom's vibrations in the DFT code, 2 runs (65 atoms): 260 to 332 s each on 16 vCPUs (AMD EPYC).", "r²SCAN+rVV10 single point of a clean slab, with the search for lower states, in the DFT code (64 atoms): 536 s on 16 vCPUs (Intel Xeon).", "r²SCAN+rVV10 states of a free atom in the DFT code (1 atoms): 43 s on 8 vCPUs (AMD EPYC).", "r²SCAN+rVV10 points that settle a minimum, and its search for lower states, in the DFT code, 2 runs (65 atoms): 628 to 1,100 s each on 16 vCPUs (AMD EPYC, Intel Xeon).", "r²SCAN+rVV10 points that settle a saddle, and its search for lower states, in the DFT code, 2 runs (65 atoms): 389 to 413 s each on 16 vCPUs (AMD EPYC).", "r²SCAN+rVV10 single points that steer the search in the DFT code, 2 runs (65 atoms): 104 to 312 s each on 16 vCPUs (Intel Xeon)."]}